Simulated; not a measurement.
{"formula": "V6IrSb", "space_group": "Pm-3", "property": "plasma frequency and Fermi velocity", "method": {"name": "r²SCAN", "program": "The DFT code and BoltzTraP2 26.3.1", "known_error": "In our tests on 28 metals, its plasma frequencies missed the measured ones by 13% in the median and were mostly too high, most of all in the magnets Fe and FeSn, at 1.7 and 2.6 times the measured."}, "notes": ["BoltzTraP2 interpolated the bands from 680 irreducible k-points. The sums over the Fermi surface are at 300 K, without spin–orbit coupling. The plasma frequency is Drude's, unscreened. All electrons are taken to have one mean free path λ, which isn't calculated. Correlations that make electrons heavier are left out."], "values": {"plasma_frequency_eV": 2.42, "rms_fermi_velocity_1e5_m_per_s": 1.79, "resistivity_times_mean_free_path_1e-16_ohm_m2": 16.1}, "structure": {"cell": {"a": 4.839}, "sites": [["V", "6f", 0.2403, 0, 0.5], ["Ir", "1a", 0, 0, 0], ["Sb", "1b", 0.5, 0.5, 0.5]], "relaxed_in": "r²SCAN", "starting_structure": "a calculated one from the Open Quantum Materials Database"}, "ground_state": {"method": "r²SCAN", "program": "dft", "energy_above_hull_meV_per_atom": 83, "magnetic_order": "none"}, "notes_on_the_results": {"notes": ["On their own k-mesh, these sums have 0.99 states per eV and atom at the Fermi level."]}, "run_times": {"this_property": ["r²SCAN single point with band energies, 2 runs (8 atoms, 432 k-points): 10 s (bands at 48 k-points) and 14 s (bands at 121 k-points) on 4 vCPUs (Intel Xeon).", "r²SCAN single point with band energies, 5 runs (8 atoms, 432 k-points): from 7 s (bands at 292 k-points) to 12 s (bands at 320 k-points) on 16 vCPUs (AMD EPYC), summing to 49 s.", "BoltzTraP2, band interpolation and Boltzmann transport, 4 runs (8 atoms, 6 bands): from 4 s (48 irreducible k-points) to 9 s (680 irreducible k-points) on 4 vCPUs (AMD EPYC), summing to 23 s.", "Together these used 16 vCPU-minutes."]}}